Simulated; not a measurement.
{"material": "amorphous Zr₉₂La₈ oxynitride with 12% N", "nominal_atomic_percent": {"La": 2.81, "N": 7.79, "O": 57.11, "Zr": 32.29}, "how_its_cells_were_made": "The learned potential PET-MAD-S 1.6 cooled 6 melts of about 99 atoms (starting temperature 3700 to 4200 K) at 82 to 93 K/ps, with its pressure corrected to DFT's, to 45% of their starting temperature, and then to 300 K in a few ps. VASP, in r²SCAN+rVV10 without spin, then relaxed each glass's atoms and volume at 0 K. Springs kept the hot anions from pairing. So fast a quench leaves more disorder than a real glass has, and the composition may really crystallise or unmix.", "cell": "Number 6 of 6. One cell's values scatter about the glass's.", "atoms_in_the_cell": {"La": 2, "N": 8, "O": 55, "Zr": 32}, "structure": {"method": "A learned potential's quench, last relaxed in r²SCAN+rVV10 by our DFT code.", "cubic_cell_side_angstrom": 10.69, "positions_angstrom": {"La": [[3.09, 0.23, 8.17], [4.66, 8.93, 3.86]], "N": [[7.84, 7.39, 10.61], [10.61, 9.43, 2.63], [3.5, 2.03, 1.93], [8.67, 4.06, 2.89], [5.41, 10.34, 1.6], [2.44, 5.96, 8.76], [2.69, 9.74, 2.6], [6.63, 4.75, 0.81]], "O": [[0.22, 3.67, 7.28], [7.41, 5.18, 8.14], [9.22, 3.75, 9.46], [2.07, 6.85, 0.36], [4.92, 9.43, 9.57], [5.31, 4.08, 9.22], [9.36, 1.08, 10.04], [4.04, 7.0, 5.08], [10.27, 9.39, 7.99], [9.63, 6.4, 6.1], [10.24, 8.98, 0.12], [1.12, 1.25, 0.0], [6.76, 7.97, 2.37], [6.28, 8.54, 5.61], [6.35, 2.07, 7.68], [9.18, 8.96, 5.28], [9.32, 6.96, 3.58], [5.43, 0.55, 4.12], [7.94, 1.31, 4.39], [0.16, 3.79, 4.44], [8.1, 9.98, 1.39], [7.82, 7.76, 7.53], [4.8, 4.58, 3.24], [0.92, 1.01, 7.5], [6.14, 2.57, 2.5], [5.22, 7.1, 8.35], [1.1, 9.42, 5.42], [6.75, 6.06, 4.1], [0.56, 1.52, 2.53], [5.15, 7.16, 0.26], [2.87, 2.63, 7.46], [1.64, 6.31, 5.7], [10.1, 6.35, 8.84], [10.5, 4.01, 1.03], [10.35, 6.59, 1.17], [1.28, 6.95, 3.29], [4.99, 10.49, 6.84], [3.46, 4.13, 0.28], [4.07, 1.52, 10.04], [0.0, 1.24, 5.12], [3.05, 8.51, 7.83], [7.67, 10.51, 6.98], [7.44, 9.74, 9.33], [1.37, 3.66, 9.74], [8.79, 1.66, 1.86], [7.85, 4.17, 5.91], [5.66, 2.91, 5.32], [9.15, 1.65, 7.6], [2.87, 3.81, 4.82], [1.79, 4.58, 2.45], [4.28, 4.91, 7.0], [2.7, 1.26, 4.82], [6.95, 2.08, 10.59], [3.88, 7.0, 2.52], [2.49, 9.35, 10.6]], "Zr": [[1.33, 10.66, 3.81], [1.47, 2.71, 5.89], [6.39, 0.96, 5.88], [9.66, 2.31, 3.68], [10.49, 5.2, 2.78], [9.85, 10.59, 6.55], [0.23, 7.67, 4.94], [0.04, 2.2, 8.93], [3.22, 6.7, 6.91], [6.94, 4.09, 4.02], [10.19, 0.25, 1.02], [6.93, 0.72, 2.52], [7.7, 1.05, 8.88], [6.1, 8.91, 7.69], [3.47, 7.72, 9.73], [0.73, 5.62, 10.16], [6.52, 6.0, 9.78], [4.12, 2.46, 3.85], [3.58, 0.15, 0.92], [3.28, 4.09, 8.8], [6.38, 9.0, 0.34], [8.39, 3.46, 0.71], [1.47, 8.34, 1.6], [2.93, 5.71, 3.9], [5.67, 6.2, 2.15], [6.05, 3.99, 7.19], [7.9, 7.41, 5.36], [8.96, 8.05, 1.79], [9.17, 8.19, 9.11], [5.11, 2.99, 0.54], [1.83, 3.02, 1.1], [9.31, 4.88, 7.37]]}}, "density": {"method": "The volume that VASP's r²SCAN+rVV10 gave after the learned potential's quench.", "known_error": "It was 4% from the measured density (root mean square) in 45 oxide glasses and dense films.", "g_per_cm3": 5.69}, "thermal_conductivity": {"method": "Calculated by the harmonic theory of Allen and Feldman, in r²SCAN+rVV10 without spin, by our plane-wave PAW DFT code. That relaxed the cell's atoms again at its volume, to 0.003 eV/Å, and found its force constants by perturbation theory, at 500 eV and Γ. They were interpolated to 4×4×4 wavevectors, with the long-ranged forces of the Born charges. A mode's diffusivity sums its couplings to the others by the heat flux, and we gave that sum's delta function a Gaussian's standard deviation of 1.2 meV, which is four spacings of the lower half of the modes. The modes have Bose–Einstein statistics, and the structure is frozen at every temperature. Anharmonicity, the long free paths of sound waves, any electrons' heat and a film's interfaces are left out.", "known_error": "It usually reads low, and it failed its check on films. For about 55 bulk oxide glasses at room temperature, it gave a median 0.8 of the measured value, and 0.65 to 1.1 for eight in ten. About a quarter of those were measured as diffusivities, which we multiplied by our own heat capacities. For 19 oxide and nitride films the median was 0.8 too, but that range was 0.5 to 1.6, and it predicted the changes between one laboratory's films no better than assuming none. In–Zn and In–Ga–Zn oxides read 0.45 to 0.75, and no oxide of Hf or Zr could be checked. Other temperatures are nearly unchecked, and the cold values can be much lower still, as Si₃N₄'s was at 100 K.", "at_300_k_w_per_m_k": 1.02, "along_x_y_and_z_at_300_k_w_per_m_k": [0.995, 1.0, 1.07], "by_temperature_w_per_m_k": {"100 K": 0.49, "150 K": 0.702, "200 K": 0.851, "250 K": 0.954, "300 K": 1.02, "400 K": 1.11, "500 K": 1.16, "600 K": 1.18}}, "dielectric_response": {"method": "Perturbation theory in r²SCAN+rVV10 by our DFT code, on a shifted 2×2×2 mesh, with the ions' part from the harmonic modes at Γ. One soft mode can dominate that part in a cell.", "known_error": "These weren't themselves checked against measurements. In 356 oxide cells both constants were a median 2% above those of a method in VASP, whose static constant erred by about 25% against measured oxides. That one was 1.6 to 1.8 times too high for five of nine films with much La or Zr, and only 0.4 to 0.6 of the four highest measured constants, those of Nb₂O₅, SrTa₂O₆, LaLuO₃ and a bismuth borate.", "electronic_dielectric_constant": 5.21, "static_dielectric_constant": 25.6, "mean_born_charges_e": {"La": 4.61, "N": -3.35, "O": -2.63, "Zr": 5.07}}, "run_times": ["r²SCAN+rVV10 relaxation, perturbation theory with a field and Allen–Feldman sums in our DFT code (97 atoms): 650 s on 16 vCPUs (AMD EPYC)."]}